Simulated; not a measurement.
{"formula": "InNbB2O6", "space_group": "Pmn2_1", "property": "dielectric response", "method": {"name": "r²SCAN perturbation theory, at 0 K", "program": "dft", "known_error": "In our tests against measurements, in r²SCAN, electronic permittivities under 5, in transition metals' compounds, were typically 10% off (4 crystals), and static ones from 20 to 40 were 16% off (20, mostly measured at room temperature)."}, "notes": ["The indices and the reflectance, at normal incidence, hold well below the gap and above the vibrations, and the polarisability is by Clausius and Mossotti's relation. A single permittivity is a mean over directions, and the single index and the reflectance follow from the mean electronic permittivity. The principal indices are listed lowest first, and the birefringence is their spread.", "Tensors have x along a and y in the plane of a and b, and a Born tensor is that of the atom at its site's listed position, with a row for each direction of the field. An element's sites are numbered in the structure's order.", "The listed frequencies are harmonic, at Γ and transverse, with each degenerate set given once, and a negative one is imaginary. Stability away from Γ wasn't calculated.", "The static permittivity is for a cell that keeps its shape, so it leaves out any part from a piezoelectric strain.", "The remaining notes are on the crystal's structure and ground state.", "The gap in r²SCAN is typically 20 to 30% too narrow, by our tests."], "caution": "Some of these results are doubtful; see the notes after them.", "structure": {"cell": {"a": 7.544, "b": 3.966, "c": 9.432}, "sites": [["In", "2a", 0, 0.1335, 0], ["Nb", "2a", 0, 0.6795, 0.3902], ["B", "4b", 0.1652, 0.471, 0.6785], ["O", "2a", 0, 0.1303, 0.3936], ["O", "2a", 0, 0.4117, 0.7413], ["O", "4b", 0.1799, 0.6187, 0.5497], ["O", "4b", 0.1912, 0.6289, 0.2532]], "relaxed_in": "r²SCAN", "starting_structure": "a calculated one from the Open Quantum Materials Database"}, "values": {"static_permittivity": 21.5, "electronic_permittivity": 3.95, "ionic_permittivity": 17.6, "refractive_index": 1.99, "principal_refractive_indices": [1.961, 1.995, 2.01], "birefringence": 0.049, "reflectance_below_the_gap": 0.109, "electronic_polarisability_Å3_per_formula_unit": 16.7, "static_permittivity_tensor": [[38.1, 0, 0], [0, 10.3, 0], [0, 0, 16.2]], "electronic_permittivity_tensor": [[4.04, 0, 0], [0, 3.98, 0], [0, 0, 3.84]], "born_charges_e": [{"site": "In", "mean": 1.86, "tensor": [[2.4, 0, 0], [0, 1.4, -0.41], [0, -0.26, 1.78]]}, {"site": "Nb", "mean": 6.64, "tensor": [[6.51, 0, 0], [0, 7.06, 0.08], [0, 0.09, 6.36]]}, {"site": "B", "mean": 2.7, "tensor": [[3.53, -0.41, 0.45], [-0.16, 1.23, -0.67], [0.26, -1.25, 3.33]]}, {"site": "O1", "mean": -2.51, "tensor": [[-1.02, 0, 0], [0, -5.38, -0.04], [0, -0.05, -1.12]]}, {"site": "O2", "mean": -2.0, "tensor": [[-3.07, 0, 0], [0, -0.83, 0.52], [0, 0.67, -2.1]]}, {"site": "O3", "mean": -2.33, "tensor": [[-2.65, -0.02, -0.94], [-0.22, -1.23, 0.56], [-0.74, 0.89, -3.12]]}, {"site": "O4", "mean": -2.36, "tensor": [[-3.28, 0.62, 1.57], [0.44, -1.13, -0.27], [1.6, -0.56, -2.66]]}], "infrared_active_frequencies_cm-1": [44, 46, 50, 55, 57, 102, 109, 116, 166, 168, 189, 200, 201, 229, 240, 248, 272, 281, 281, 307, 316, 332, 342, 372, 519, 534, 566, 622, 655, 673, 679, 693, 698, 727, 728, 921, 929, 1079, 1198, 1312, 1323, 1330, 1349, 1508], "permittivity_that_each_adds": [0.34, 9.26, 0.03, 2.02, 0.81, 0.01, 0.01, 0.02, 0.02, 0.02, 0.06, 0.0, 0.03, 0.02, 0.02, 0.56, 0.0, 1.1, 0.03, 0.57, 0.26, 0.66, 0.01, 0.0, 0.17, 0.15, 0.01, 0.12, 0.0, 0.42, 0.02, 0.0, 0.12, 0.01, 0.06, 0.02, 0.0, 0.03, 0.24, 0.07, 0.25, 0.0, 0.02, 0.02], "other_optical_frequencies_cm-1": [-27, 29, 157, 188, 245, 291, 315, 550, 636, 654, 1069, 1200, 1306], "highest_polar_longitudinal_frequency_cm-1": 1521}, "ground_state": {"method": "r²SCAN", "program": "dft", "energy_above_hull_meV_per_atom": 55, "magnetic_order": "none"}, "notes_on_the_results": {"notes": ["Of the 17.6 that the ions add to the mean permittivity, 9.26 comes from the vibration at 46 cm⁻¹ (kinetic energy 63% In and 23% O) and 2.02 from that at 55 cm⁻¹ (70% In, 15% O and 12% Nb).", "The lowest optical vibration's kinetic energy is 73% O, 14% B and 12% Nb, and the highest one's 67% B and 33% O.", "The lowest frequency is too near zero to tell whether the crystal would distort, since for such a vibration a real one under 31 cm⁻¹ can't be told from an imaginary one.", "By site, the lowest vibration's kinetic energy is 48% O4, 14% B, 13% O2, 12% Nb and 11% O3."]}, "run_times": {"this_property": ["r²SCAN DFPT Γ-point phonons, permittivity and Born charges with their ground state (20 atoms, 60 k-points, further k-points of its own for the field's response): 1.8 min on 16 vCPUs (Intel Xeon)."]}}